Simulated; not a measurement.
{"material": "perovskite BaZrO₃ with 2 Nb for Zr and 1 Ba vacancy in 8 formula units, in the lowest arrangement found, stress-free", "wanted": "its permittivity, soft modes and gap, as a capacitor's dielectric", "series": ["perovskite BaMO₃ with 2 Nb for M and 1 Ba vacancy in 8 formula units, in the lowest arrangement found, stress-free: M changes", "perovskite BaZrO₃ with 2 M for Zr and 1 Ba vacancy in 8 formula units, in the lowest arrangement found, stress-free: M changes", "perovskite AZrO₃ with 2 Nb for Zr and 1 A vacancy in 8 formula units, in the lowest arrangement found, stress-free: A changes"], "method": "Plane-wave PAW DFT in VASP 6.6.1 (a patched build, r10 and r13), at 0 K and without spin, in a neutral periodic cell, Ba₇Zr₆Nb₂O₂₄. It has a cutoff of 600 eV, mostly the GW potentials, a correction for Pulay stress, and 8 k-points, moved a quarter of a step off Γ. The learned potential PET-MAD relaxed all 3 distinct arrangements of the added and missing atoms. It then searched for distortions from 40 shaken starts, and PBEsol relaxed its lowest 3 minima and went on from the lowest. Each functional relaxed the atoms and the lattice itself, and went on downhill wherever a vibration at Γ was unstable, alone or with a strain, whose stiffness was taken from the learned potential. So only distortions with this cell's period were tried. Force constants are by central differences: along all 114 directions in PBEsol, and along the soft and polar ones (19 in r²SCAN+rVV10 and 20 in the LDA) in the others, with PBEsol's between the rest. Optical permittivities and Born charges are by perturbation theory, which VASP doesn't have for meta-GGAs. So each permittivity that is labelled r²SCAN+rVV10 has that functional's structure and forces, but PBEsol's optical part and Born charges on that structure. For fields of 1 MV/cm, the atoms are relaxed at fixed strain under the field's forces on their zero-field Born charges, with the symmetry that the field leaves. Gaps are on a finer mesh through Γ. A hybrid's is for the r²SCAN+rVV10 structure, as PBEsol's gap there plus the hybrid's change from it on a coarse mesh. The dielectric-dependent hybrid is PBE0 with its share of exact exchange set to 1 over PBEsol's mean optical permittivity there. In PBEsol and the LDA the force constants and the relaxations in a field have a real-space grid twice as fine as the structure's, since the force on Zr is sensitive to it.", "definitions": "Permittivities are relative and at fixed strain, for one domain with classical ions at 0 K, and have no part from moving walls, hopping defects or carriers. a, b and c are the conventional axes of the ideal perovskite structure, as this cell deforms them. Where it shears them, values along a, b and c are along the three perpendicular directions that lie nearest to them. A mean is a third of the trace. A numerical range is for every force constant being 0.1 eV/Å² stiffer or softer, and a permittivity is given as over a value where a direction that carries a dipole is too flat to resolve. The permittivity between two fields is the change in electric displacement over the change in field, each applied to the relaxed cell. An axis's soft mode is the lowest transverse vibration that gives at least a tenth of the ions' permittivity along it, or else the one that gives most. Where several give about a tenth, a slight change in the forces can change which that is. A negative frequency is an imaginary one. A polar distortion is one that allows a polarisation which the ions on their ideal sites wouldn't, and may be only a dopant's off-centring. Shifts are from the nearest ideal sites, less the anions' mean shift. Their polarisation has no part from the electrons, and includes that of the atoms that move around a dopant or vacancy, which isn't ferroelectricity. Space groups hold within 0.012 Å, and coordinations are Hoppe's effective ones. A cell's framework is the bonds of the cations on Zr's sites, up to 1.3 times each one's mean length. The cell counts as its phase while it keeps most of the ideal framework's bonds, gains few others, and keeps roughly its shape, so it may be tilted, distorted, or rebuilt around a dopant.", "known_errors": ["Against measurements, where the first method is judged by marks that were set beforehand. In these checks alone, a cell with any polar distortion counts as having a 1/ε of 0, since none of the measured crystals is ferroelectric.", "1/ε of zirconates, hafnates, scandates and like perovskites at room temperature, in r²SCAN+rVV10, PBEsol and the LDA: 22 values are off by a mean 10%, 13% and 11%, or with signs −2.5%, −8% and −2.3% (mark 20%). That passes.", "1/ε between undoped oxides or their axes, in r²SCAN+rVV10, PBEsol and the LDA: 20 changes are off by 23%, 24% and 26% of their mean size (mark 50%); the sign is right in 20, 20 and 20 of 20 (mark 80%). That passes. Scored again afterwards, with each polar cell's own permittivity: 20 changes are off by 24%, 26% and 26% of their mean size; the sign is right in 20, 19 and 20 of 20.", "1/ε with doping or alloying, in rutile, perovskites and MgO, where Al in rutile has only a sign, in r²SCAN+rVV10, PBEsol and the LDA: 7 changes are off by 132%, 122% and 136% of their mean size (mark 50%); the sign is right in 8, 5 and 7 of 10 (mark 80%). That misses. Scored again afterwards, with each polar cell's own permittivity: 7 changes are off by 62%, 72% and 63% of their mean size; the sign is right in 8, 6 and 7 of 10.", "The permittivity in a field has no check against measurements for such oxides.", "Undoped oxides' soft modes at room temperature, in r²SCAN+rVV10, PBEsol and the LDA: 11 values are off by a mean 17%, 27% and 15%, or with signs −14%, −27% and −9% (mark 15%). That misses.", "Undoped oxides' lattice constants at room temperature, in r²SCAN+rVV10, PBEsol and the LDA: 12 values are off by a mean 0.2%, 0.3% and 1.2%, or with signs −0.2%, −0.3% and −1.2% (mark 0.5%). That passes.", "Undoped oxides' optical permittivity, which for the first method is PBEsol's on its structure, in r²SCAN+rVV10, PBEsol and the LDA: 7 values are off by a mean 15%, 16% and 15%, or with signs 15%, 16% and 15% (mark 10%). That misses.", "Undoped oxides' gaps, mostly optical ones, in HSE06, the dielectric-dependent hybrid, r²SCAN+rVV10, PBEsol and the LDA: 18 values are off by a mean 8%, 6%, 29%, 42% and 40%, or with signs −2.6%, 3.0%, −29%, −42% and −40% (mark 10%); 11 changes are off by 38%, 20%, 38%, 48% and 43% of their mean size (mark 50%); the sign is right in 10, 11, 10, 9 and 10 of 11 (mark 80%). That passes.", "A ferroelectric cell's permittivity is that of one frozen domain. So a dopant or strain that makes it more polar can lower it here, and yet raise it at room temperature, by bringing the Curie point nearer. No such permittivity has a check against measurements.", "A finer k-mesh moved a soft mode's force constant by up to 0.1 eV/Å² in rutile, anatase and SrTiO₃, which is about 3% of a permittivity of 100, and 30% of one of 1,000. Equivalent axes can differ by as much. Four cases were repeated whole on finer meshes, which moved their gaps by under 1%.", "In the first 63 repeats in Quantum ESPRESSO, with other potentials, PBEsol's 1/ε differed by a median 3%. Soft crystals differed more: KTaO₃'s permittivity was about 330 here and 2,500 there, and BaO's 109 and 75.", "A doped cell is one arrangement, and not an average over them. So the arrangement, and the cell's shape, can decide the sign of a change, and of a trend with the share.", "The learned potential slightly favours polar forms. Of the first 135 cells that were searched again from another seed, two ended lower, by 1 and 4 meV per formula unit. "], "static_permittivity_along_a_b_c": {"r²SCAN+rVV10": [77.1, 77.1, 77.1], "PBEsol": [98.0, 98.0, 98.0], "LDA": [77.6, 77.6, 77.6]}, "mean_static_permittivity": {"r²SCAN+rVV10": 77.1, "PBEsol": 98.0, "LDA": 77.6}, "principal_static_permittivities": {"r²SCAN+rVV10": [72.4, 72.4, 86.7], "PBEsol": [87.0, 87.0, 120], "LDA": [68.7, 68.7, 95.4]}, "optical_permittivity_along_a_b_c": {"PBEsol on the r²SCAN+rVV10 structure": [5.12, 5.12, 5.12], "PBEsol": [5.12, 5.12, 5.12], "LDA": [5.1, 5.1, 5.1]}, "along c (the most polarisable axis in PBEsol)": {"static_permittivity's_numerical_range": {"r²SCAN+rVV10": [73.6, 81.1], "PBEsol": [91.4, 106], "LDA": [73.2, 82.9]}, "permittivity_between_fields_of_±1_MV_per_cm": {"r²SCAN+rVV10": 73.0, "PBEsol": 89.2, "LDA": 74.3}, "polarisation_gained_in_each_field_uC_per_cm2": {"r²SCAN+rVV10": [6.38, 6.38], "PBEsol": [7.81, 7.81], "LDA": [6.49, 6.49]}, "energy_stored_in_each_field_J_per_cm3": {"r²SCAN+rVV10": [3.04, 3.04], "PBEsol": [3.69, 3.69], "LDA": [3.17, 3.17]}}, "soft_mode_along_a_b_c_per_cm": {"r²SCAN+rVV10": [82, 82, 82], "PBEsol": [70, 70, 70], "LDA": [74, 74, 74]}, "its_share_of_the_ions'_permittivity": {"r²SCAN+rVV10": [0.11, 0.11, 0.11], "PBEsol": [0.2, 0.2, 0.2], "LDA": [0.16, 0.16, 0.16]}, "the_cell's_lowest_and_highest_optical_vibration_per_cm": {"PBEsol": [56, 813]}, "gap_eV": {"r²SCAN+rVV10": 3.21, "PBEsol": 2.72, "LDA": 2.73, "HSE06": 4.21, "dielectric-dependent hybrid": 4.47}, "dielectric-dependent_hybrid's_share_of_exact_exchange": 0.195, "space_group": {"r²SCAN+rVV10": "R-3m", "PBEsol": "R-3m", "LDA": "R-3m"}, "a_b_c_A": {"r²SCAN+rVV10": [4.15, 4.15, 4.15], "PBEsol": [4.137, 4.137, 4.137], "LDA": [4.108, 4.108, 4.108]}, "angles_deg": {"r²SCAN+rVV10": [89.8, 90.2, 90.2], "PBEsol": [89.8, 90.2, 90.2], "LDA": [89.8, 90.2, 90.2]}, "volume_per_formula_unit_A3": {"r²SCAN+rVV10": 71.46, "PBEsol": 70.83, "LDA": 69.3}, "mean_polar_shift_of_Zr_along_a_b_c_A": {"r²SCAN+rVV10": [0.0, 0.0, 0.0], "PBEsol": [0.0, 0.0, 0.0], "LDA": [0.0, 0.0, 0.0]}, "mean_angle_at_the_anions_that_join_octahedra_deg": {"r²SCAN+rVV10": 174.9, "PBEsol": 174.8, "LDA": 174.5}, "what_explains_them_in_r²SCAN+rVV10": {"by_element": {"Ba": {"mean_bond_A": 2.919, "shortest_bond_A": 2.809, "coordination": 11.9, "largest_shift_A": 0.0, "mean_PBEsol_born_charge_along_a_b_c_e": [2.72, 2.72, 2.72]}, "Zr": {"mean_bond_A": 2.097, "shortest_bond_A": 2.057, "coordination": 5.9, "largest_shift_A": 0.05, "mean_PBEsol_born_charge_along_a_b_c_e": [6.42, 6.42, 6.42]}, "Nb": {"mean_bond_A": 2.003, "shortest_bond_A": 1.992, "coordination": 6.0, "largest_shift_A": 0.01, "mean_PBEsol_born_charge_along_a_b_c_e": [7.53, 7.53, 7.53]}, "O": {"largest_shift_A": 0.12, "mean_PBEsol_born_charge_along_a_b_c_e": [-3.03, -3.03, -3.03]}}, "framework's_bonds": {"ideal": 48, "lost": 0, "new": 0}, "valence_edge": {"over_the_mean_potential_at_the_oxygen_cores_eV": 121.83, "elements'_shares": {"O": 0.99}}, "conduction_edge": {"over_the_mean_potential_at_the_oxygen_cores_eV": 125.03, "elements'_shares": {"Nb": 0.5, "Zr": 0.39, "O": 0.07}}}, "changes": {"from": "perovskite BaZrO₃, stress-free", "1000 over the mean static permittivity": {"r²SCAN+rVV10": -7.6, "PBEsol": -7.8, "LDA": -7.6, "methods_agree_on_the_sign": "yes"}, "the permittivity between fields of ±1 MV/cm along the most polarisable axis": {"r²SCAN+rVV10": 24.6, "PBEsol": 33.0, "LDA": 24.5, "methods_agree_on_the_sign": "yes"}, "the gap, in eV": {"r²SCAN+rVV10": -0.53, "PBEsol": -0.53, "LDA": -0.55, "HSE06": -0.54, "dielectric-dependent hybrid": -0.6, "methods_agree_on_the_sign": "yes"}}, "r²SCAN+rVV10_structure": {"cell_A": [[8.3, -0.012, -0.012], [-0.012, 8.3, 0.012], [-0.012, 0.012, 8.3]], "fractional_positions": {"Ba": "0.0000 0.0000 0.5000; 0.0000 0.5000 0.0000; 0.0000 0.5000 0.5000; 0.5000 0.0000 0.0000; 0.5000 0.0000 0.5000; 0.5000 0.5000 0.0000; 0.5000 0.5000 0.5000", "Zr": "0.2451 0.2470 0.2470; 0.2470 0.2451 0.7530; 0.2470 0.7530 0.2451; 0.7530 0.2470 0.7549; 0.7530 0.7549 0.2470; 0.7549 0.7530 0.7530", "Nb": "0.2492 0.7508 0.7508; 0.7508 0.2492 0.2492", "O": "0.2603 0.2603 0.0000; 0.9906 0.2569 0.2569; 0.2603 0.0000 0.2603; 0.2512 0.2512 0.5000; 0.0000 0.2603 0.7397; 0.2569 0.9906 0.7431; 0.2569 0.7431 0.9906; 0.0000 0.7397 0.2603; 0.2512 0.5000 0.2512; 0.2511 0.7489 0.5080; 0.0094 0.7431 0.7431; 0.2511 0.5080 0.7489; 0.7431 0.2569 0.0094; 0.5080 0.2511 0.2511; 0.7431 0.0094 0.2569; 0.7489 0.2511 0.4920; 0.5000 0.2512 0.7488; 0.7397 0.0000 0.7397; 0.7397 0.7397 0.0000; 0.5000 0.7488 0.2512; 0.7489 0.4920 0.2511; 0.7488 0.7488 0.5000; 0.4920 0.7489 0.7489; 0.7488 0.5000 0.7488"}}, "run_times": ["a search with the learned potential PET-MAD (39 atoms): 121 s on 16 vCPUs (Intel Xeon).", "PBEsol relaxation in VASP, 4 runs (39 atoms): 236 to 394 s each on 32 vCPUs (AMD EPYC, Intel Xeon).", "PBEsol forces on displaced atoms in VASP, 4 runs (39 atoms): 1,485 to 3,319 s each on 32 vCPUs (AMD EPYC, Intel Xeon).", "r²SCAN+rVV10 relaxation in VASP, 2 runs (39 atoms): 927 to 1,958 s each on 32 vCPUs (AMD EPYC, Intel Xeon).", "PBEsol permittivity and Born charges by perturbation theory in VASP, 2 runs (39 atoms): 1,412 to 2,714 s each on 32 vCPUs (AMD EPYC, Intel Xeon).", "r²SCAN+rVV10 forces on displaced atoms in VASP, 2 runs (39 atoms): 1,205 to 2,123 s each on 32 vCPUs (Intel Xeon).", "LDA relaxation in VASP (39 atoms): 476 s on 32 vCPUs (AMD EPYC).", "LDA forces on displaced atoms in VASP, 3 runs (39 atoms): 274 to 1,650 s each on 32 vCPUs (AMD EPYC, Intel Xeon).", "r²SCAN+rVV10 relaxation under constant forces in VASP (39 atoms): 1,349 s on 32 vCPUs (AMD EPYC).", "r²SCAN+rVV10 levels on a fine mesh in VASP (39 atoms): 776 s on 32 vCPUs (AMD EPYC).", "PBEsol relaxation under constant forces in VASP (39 atoms): 759 s on 32 vCPUs (AMD EPYC).", "PBEsol levels on a fine mesh in VASP, 2 runs (39 atoms): 607 to 807 s each on 32 vCPUs (AMD EPYC, Intel Xeon).", "LDA permittivity and Born charges by perturbation theory in VASP (39 atoms): 1,945 s on 32 vCPUs (AMD EPYC).", "LDA relaxation under constant forces in VASP (39 atoms): 406 s on 32 vCPUs (Intel Xeon).", "LDA levels on a fine mesh in VASP (39 atoms): 727 s on 32 vCPUs (AMD EPYC).", "HSE06 single point in VASP (39 atoms): 1,272 s on 32 vCPUs (AMD EPYC).", "dielectric-dependent hybrid single point in VASP (39 atoms): 918 s on 32 vCPUs (Intel Xeon)."]}